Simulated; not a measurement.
{"formula": "Sr6PdAg2", "space_group": "P2_1/c", "property": "electric field gradients and quadrupole couplings", "method": {"name": "r²SCAN", "program": "our DFT code", "known_error": "In our tests on 74 crystals, 83 quadrupole couplings of various elements lay typically 10% from the measured ones, and within 25% four times in five, though small ones can be far off."}, "notes": ["The gradients are for atoms at rest. Vzz is the tensor's principal value of largest size. A coupling is the size of eQVzz/h, for the isotope's tabulated quadrupole moment Q (Stone, IAEA, INDC(NDS)-0833, 2021). A site's number counts its element's sites in the structure's order.", "The gradient at Pd is what is left of large parts that cancel. In our repeats of gradients over 0.3 × 10²¹ V/m² that passed our other checks, our DFT code's and VASP's sizes differed by over a quarter at 3 of 36 sites of Pd and 12 of 55 of Pt."], "caution": "Some of these results are doubtful; see the notes after them.", "values": {"sites": {"Sr1": {"Vzz_1e21_V_per_m2": -3.54, "asymmetry": 0.64, "isotope": "87Sr", "quadrupole_coupling_size_MHz": 26.1, "highest_NQR_line_MHz": 4.21}, "Sr2": {"Vzz_1e21_V_per_m2": -2.15, "asymmetry": 0.78, "isotope": "87Sr", "quadrupole_coupling_size_MHz": 15.8, "highest_NQR_line_MHz": 2.5}, "Sr3": {"Vzz_1e21_V_per_m2": 2.67, "asymmetry": 0.94, "isotope": "87Sr", "quadrupole_coupling_size_MHz": 19.7, "highest_NQR_line_MHz": 3.04}, "Pd": {"Vzz_1e21_V_per_m2": 1.47, "asymmetry": 0.81, "Vzz_axis": "at 23° to its shortest bond (to Sr)", "isotope": "105Pd", "quadrupole_coupling_size_MHz": 23.5, "highest_NQR_line_MHz": 6.42}, "Ag": {"Vzz_1e21_V_per_m2": 3.31, "asymmetry": 0.89}}}, "structure": {"cell": {"a": 7.522, "b": 8.456, "c": 13.404, "beta": 124.03}, "sites": [["Sr", "4e", 0.0975, 0.1847, 0.4347], ["Sr", "4e", 0.2631, 0.6721, 0.4336], ["Sr", "4e", 0.3945, 0.0407, 0.2482], ["Pd", "2a", 0, 0, 0], ["Ag", "4e", 0.1957, 0.1147, 0.7461]], "relaxed_in": "r²SCAN", "starting_structure": "a calculated one from the Alexandria database"}, "ground_state": {"method": "r²SCAN", "program": "our DFT code", "energy_above_hull_meV_per_atom": 25, "magnetic_order": "none"}, "notes_on_the_results": {"notes": ["At Pd, a coarser mesh of k-points changes the gradient by 5%.", "By Löwdin's projections, Pd's d orbitals hold 9.45 electrons, and dxy + dx²−y² − (dxz + dyz)/2 − dz² is +0.01, with z along the axis of Vzz. These counts move charge from anions to cations, so they compare only between sites with like neighbours, and to about 0.03 electron. A positive imbalance makes Vzz more positive, but uneven p orbitals, which aren't counted, often outweigh it.", "At Sr1, Sr2, Sr3 and Ag, a coarser mesh of k-points may change the gradient by up to a quarter, or by 0.04 × 10²¹ V/m² where it is small.", "Where the asymmetry is near 1, Vzz's sign and axis say little."]}, "run_times": {"this_property": ["Our DFT code, r²SCAN single point with electric field gradients, 2 runs (18 atoms): 21 s (140 k-points) and 56 s (294 k-points) on 16 vCPUs.", "Our DFT code, r²SCAN single point (18 atoms, 140 k-points): 27 s on 16 vCPUs (AMD EPYC).", "Together these used 28 vCPU-minutes."]}}